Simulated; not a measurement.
{"material": "amorphous SiO₂/largely crystalline HfO₂ with an oxide layer of 50% Ga and 50% Ta", "family": "dipole layers between amorphous silica and largely crystalline hafnia", "design": {"dopant": "Ta", "codopant": "Ga", "share": 50}, "added_cations_1e14_per_cm2": {"Ga": 3.63, "Ta": 3.63}, "method": "Learned potentials made this structure. NEP89 quenched the two films, and PET-MAD relaxed them, and then, with every mass set to 25 u, melted the middle of the stack at 5000 K, held it at 3200 K for 4.5 ps, cooled it to 1400 K in 9 ps and then to 100 K, and relaxed it. r²SCAN at 500 eV (PAW, Γ point, dipole correction) then relaxed it for up to 12 steps, towards 0.12 eV/Å. Atoms tagged 0 stayed where the potentials put them, and those tagged 2 moved as one body. The undoped stacks' and crystalline oxides' values were calculated beforehand in the DFT code, with the same PAW files. A threshold shift is the vacuum step of a blank, which is the same stack with a layer of HfO₂, less this stack's.", "check_against_measurements": "This method missed its check: for six elements, differences between mean shifts were 0.32 V off, where 0.25 was allowed and predicting no change gives 0.44. That supports a large change's direction, and not its size. The other quantities are unchecked. No measured shift was compared for Ga.", "limits": "There is no silicon channel, gate metal or fixed charge, and the layer was put at the interface by hand. The potentials have no explicit long-range electrostatics. PET-MAD's energies favour large dipoles more than r²SCAN's do, so it probably exaggerates differences between layers. The slab's free faces can set its gap. The melt's height is fixed by an assumed volume for each oxide, which the added thickness mostly repeats.", "note": "This is one small glass. Its step scatters from glass to glass by 0.6 to 1.2 V, depending on the layer, so only the mean of many is a prediction. A state's shares are as the DFT code divides it among the atoms, and another division would give other shares.", "zero_of_the_shifts": "The blank only adds HfO₂ to HfO₂, which should shift nothing, yet its vacuum step lies 0.26 ± 0.05 V from that of the stack with no layer, for an unknown cause. So the zero of these shifts is unsure by about that much, and those from the blank were mostly more negative than the measured ones.", "threshold_shift_of_all_cells_V": {"mean": 0.022, "standard_error": 0.058, "cells": 127, "mean_from_the_stack_with_no_layer": 0.29}, "r2SCAN": {"vacuum_step_hafnia_less_silica_eV": -0.403, "slab_gap_eV": 3.247, "highest_filled_state_shares": {"Si": 0.0, "O": 0.94, "Hf": 0.06, "Ta": 0.0, "Ga": 0.0}, "lowest_empty_state_shares": {"Si": 0.03, "O": 0.39, "Hf": 0.03, "Ta": 0.54, "Ga": 0.03}, "threshold_shift_V": -1.45, "largest_force_left_eV_per_angstrom": 0.049, "dopants": {"Ga": {"effective_coordination_number": 4.07, "oxygen_bond_angstrom": 1.865, "share_of_its_oxygens_on_Si": 0.53, "share_of_its_oxygens_on_Hf": 0.27}, "Ta": {"effective_coordination_number": 4.64, "oxygen_bond_angstrom": 1.916, "share_of_its_oxygens_on_Si": 0.26, "share_of_its_oxygens_on_Hf": 0.68}}, "Si_O_Si_bridges": 40, "oxygens_on_one_Si": 16, "O_O_bonds": 0}, "structure_from_the_learned_potentials": {"cell_angstrom": [10.5, 10.5, 29.0], "elements": "Si Si Si O O O O O Si O O O O O O O O O Si O Si O O O Si O O O O O Si O Si O O Si Si O Si Si Si O O O Si O O O Si O O Si O Si Si O O O O O O O O Si O O O Si Si O Si Si Hf O O Hf Hf O Hf O O O O O O Hf O Hf O Hf Hf O O Hf Hf O O O O Hf O O Hf O O O O Hf Hf Hf O Hf O O O O O Hf O O O O O Hf O Hf Hf O Hf O O O Hf O Hf O O O O O Hf O O O Ta Ta O Ga O Ga O O O O O O Ta O O Ta O Ga O O O O Ga O", "tags": "101000110010010110110100101010110101100011110110011011010001100101011000122122212221121222221212122211121121112211112121112121221111222221211121111111111111111111111111", "positions_angstrom": [[5.029, 8.682, 10.968], [5.356, 6.507, 5.862], [4.684, 0.908, 9.571], [4.18, 5.397, 5.702], [1.628, 4.806, 5.63], [1.114, 8.47, 7.796], [3.66, 1.933, 10.307], [5.19, 5.16, 12.461], [8.049, 5.33, 6.074], [6.78, 2.412, 8.527], [5.602, 1.985, 14.019], [6.089, 2.103, 6.01], [2.906, 4.525, 7.926], [5.919, 4.72, 15.424], [0.042, 10.028, 5.998], [7.862, 3.119, 10.951], [6.189, 9.078, 11.989], [6.75, 5.894, 5.269], [2.794, 5.619, 9.132], [8.802, 9.485, 12.256], [1.043, 8.726, 6.204], [5.649, 7.877, 9.708], [2.514, 9.02, 5.645], [9.442, 9.755, 8.33], [10.487, 1.752, 9.493], [4.476, 9.098, 7.549], [4.029, 7.549, 11.693], [7.927, 3.803, 6.583], [2.896, 0.531, 12.403], [8.487, 1.21, 6.78], [9.161, 4.063, 10.653], [1.115, 1.241, 10.545], [0.017, 8.71, 8.954], [9.821, 4.861, 11.965], [3.513, 2.834, 5.989], [2.546, 10.39, 13.829], [5.857, 1.688, 15.639], [0.571, 7.324, 5.544], [4.574, 1.642, 6.362], [4.758, 7.742, 8.382], [3.971, 5.922, 11.731], [8.94, 1.223, 9.755], [4.265, 9.923, 10.2], [2.54, 5.515, 12.599], [0.358, 5.767, 5.983], [10.38, 3.317, 9.896], [0.707, 9.133, 10.353], [5.62, 6.753, 7.445], [9.351, 6.058, 8.509], [1.409, 5.814, 9.976], [8.646, 5.119, 9.59], [4.083, 9.208, 5.968], [3.88, 5.222, 10.292], [2.347, 4.009, 13.482], [9.804, 0.37, 7.202], [9.664, 7.395, 9.329], [4.896, 7.964, 5.243], [0.142, 5.61, 7.604], [4.504, 1.344, 7.966], [6.167, 1.023, 10.333], [1.094, 3.924, 14.413], [0.369, 1.413, 7.906], [4.37, 0.25, 5.544], [7.565, 8.527, 12.694], [9.456, 5.36, 5.248], [3.751, 3.967, 14.302], [3.315, 7.041, 8.549], [2.462, 1.677, 11.346], [7.46, 1.904, 9.917], [8.207, 6.273, 7.395], [3.06, 4.377, 6.302], [7.349, 2.369, 6.991], [4.059, 8.451, 16.161], [9.798, 5.252, 23.7], [6.301, 8.059, 23.756], [7.87, 7.678, 15.931], [1.051, 9.21, 23.325], [9.8, 0.002, 23.702], [8.048, 3.959, 23.33], [0.463, 9.003, 18.62], [1.05, 7.74, 21.934], [1.048, 5.216, 21.742], [2.798, 5.252, 23.696], [10.014, 3.764, 19.661], [0.731, 6.231, 15.2], [2.8, 1.376, 22.226], [9.936, 3.676, 16.719], [8.051, 9.209, 23.329], [6.296, 2.809, 23.757], [6.298, 1.373, 22.231], [1.049, 3.96, 23.324], [8.047, 2.488, 21.943], [8.639, 0.944, 17.809], [2.8, 6.626, 22.226], [8.097, 5.089, 19.692], [4.558, 10.465, 21.744], [4.095, 7.983, 18.207], [2.8, 8.062, 23.752], [4.555, 5.216, 21.744], [4.55, 3.96, 23.327], [2.798, 3.78, 19.718], [2.436, 6.536, 20.074], [2.653, 1.563, 16.77], [8.05, 7.739, 21.94], [7.652, 8.765, 17.663], [0.315, 7.33, 12.796], [8.048, 5.213, 21.746], [1.946, 7.7, 18.53], [7.967, 4.303, 16.45], [4.16, 10.151, 19.579], [4.552, 7.74, 21.938], [9.797, 1.374, 22.229], [9.934, 1.226, 20.034], [9.75, 6.235, 20.124], [4.556, 2.382, 16.39], [7.629, 6.017, 17.618], [8.049, 10.464, 21.747], [6.918, 0.14, 18.067], [6.299, 5.25, 23.703], [1.14, 9.544, 13.551], [4.872, 4.616, 18.057], [8.01, 3.481, 18.28], [1.048, 10.465, 21.742], [1.226, 4.935, 19.722], [9.802, 8.061, 23.752], [6.137, 7.525, 18.466], [4.553, 9.21, 23.327], [1.047, 2.489, 21.935], [1.063, 0.06, 19.637], [2.443, 3.695, 16.739], [5.508, 1.392, 19.17], [6.027, 9.34, 19.408], [6.301, 6.623, 22.23], [4.55, 2.49, 21.937], [9.798, 6.625, 22.228], [6.3, 10.5, 23.705], [2.801, 0.002, 23.695], [3.517, 10.42, 17.514], [2.797, 2.812, 23.75], [9.716, 8.533, 15.62], [4.768, 3.31, 19.734], [2.852, 1.152, 20.063], [9.8, 2.811, 23.754], [0.967, 1.523, 17.939], [5.809, 3.876, 13.728], [4.112, 4.625, 16.38], [7.198, 2.524, 15.93], [8.588, 5.665, 13.244], [8.544, 5.883, 15.093], [0.902, 4.702, 16.209], [1.969, 8.366, 16.336], [6.476, 3.877, 20.282], [5.846, 7.605, 16.323], [2.224, 0.998, 14.97], [7.582, 4.108, 13.396], [6.008, 0.199, 16.262], [0.769, 7.992, 14.916], [7.327, 8.568, 14.289], [6.585, 6.519, 20.056], [9.71, 2.364, 18.415], [3.616, 6.351, 15.994], [0.867, 5.987, 11.68], [7.837, 6.973, 12.284], [1.174, 5.832, 17.852], [2.554, 9.115, 19.966], [2.246, 3.03, 12.202], [0.01, 9.028, 12.0], [3.649, 9.362, 14.402]]}, "structure_after_r2SCAN": {"cell_angstrom": [10.5, 10.5, 29.0], "elements": "Si Si Si O O O O O Si O O O O O O O O O Si O Si O O O Si O O O O O Si O Si O O Si Si O Si Si Si O O O Si O O O Si O O Si O Si Si O O O O O O O O Si O O O Si Si O Si Si Hf O O Hf Hf O Hf O O O O O O Hf O Hf O Hf Hf O O Hf Hf O O O O Hf O O Hf O O O O Hf Hf Hf O Hf O O O O O Hf O O O O O Hf O Hf Hf O Hf O O O Hf O Hf O O O O O Hf O O O Ta Ta O Ga O Ga O O O O O O Ta O O Ta O Ga O O O O Ga O", "tags": "101000110010010110110100101010110101100011110110011011010001100101011000122122212221121222221212122211121121112211112121112121221111222221211121111111111111111111111111", "positions_angstrom": [[4.972, 8.72, 10.951], [5.356, 6.507, 5.862], [4.657, 0.937, 9.576], [4.18, 5.397, 5.702], [1.628, 4.806, 5.63], [1.114, 8.47, 7.796], [3.635, 1.982, 10.284], [5.141, 5.212, 12.502], [8.049, 5.33, 6.074], [6.78, 2.412, 8.527], [5.385, 2.002, 13.944], [6.089, 2.103, 6.01], [2.906, 4.525, 7.926], [5.764, 4.911, 15.385], [0.042, 10.028, 5.998], [7.856, 3.127, 10.956], [6.112, 9.172, 11.959], [6.75, 5.894, 5.269], [2.791, 5.621, 9.137], [8.725, 9.598, 12.196], [1.043, 8.726, 6.204], [5.63, 7.911, 9.709], [2.514, 9.02, 5.645], [9.442, 9.755, 8.33], [10.463, 1.772, 9.486], [4.476, 9.098, 7.549], [3.987, 7.581, 11.666], [7.927, 3.803, 6.583], [2.849, 0.594, 12.368], [8.487, 1.21, 6.78], [9.14, 4.086, 10.656], [1.09, 1.261, 10.526], [0.017, 8.71, 8.954], [9.765, 4.953, 11.931], [3.513, 2.834, 5.989], [2.412, 10.49, 13.783], [5.681, 1.778, 15.564], [0.571, 7.324, 5.544], [4.574, 1.642, 6.362], [4.758, 7.742, 8.382], [3.941, 5.952, 11.738], [8.92, 1.232, 9.739], [4.212, 9.954, 10.172], [2.484, 5.577, 12.565], [0.358, 5.767, 5.983], [10.358, 3.334, 9.899], [0.691, 9.16, 10.34], [5.62, 6.753, 7.445], [9.351, 6.058, 8.509], [1.397, 5.829, 9.958], [8.624, 5.106, 9.557], [4.083, 9.208, 5.968], [3.873, 5.234, 10.3], [2.274, 4.072, 13.432], [9.804, 0.37, 7.202], [9.667, 7.392, 9.329], [4.896, 7.964, 5.243], [0.142, 5.61, 7.604], [4.504, 1.344, 7.966], [6.137, 1.054, 10.341], [0.992, 4.027, 14.322], [0.369, 1.413, 7.906], [4.37, 0.25, 5.544], [7.495, 8.642, 12.652], [9.456, 5.36, 5.248], [3.662, 4.008, 14.264], [3.315, 7.041, 8.549], [2.428, 1.737, 11.317], [7.444, 1.916, 9.93], [8.207, 6.273, 7.395], [3.06, 4.377, 6.302], [7.349, 2.369, 6.991], [3.874, 8.476, 16.074], [9.549, 5.376, 23.601], [6.053, 8.183, 23.656], [7.734, 7.824, 15.906], [0.803, 9.334, 23.225], [9.551, 0.126, 23.602], [7.8, 4.084, 23.23], [0.235, 9.14, 18.515], [0.801, 7.864, 21.835], [0.8, 5.34, 21.643], [2.55, 5.377, 23.596], [9.778, 3.876, 19.552], [0.53, 6.335, 15.106], [2.551, 1.501, 22.126], [9.76, 3.796, 16.606], [7.803, 9.333, 23.23], [6.048, 2.934, 23.657], [6.05, 1.497, 22.132], [0.801, 4.085, 23.224], [7.799, 2.613, 21.843], [8.4, 1.117, 17.637], [2.552, 6.751, 22.126], [7.875, 5.208, 19.592], [4.31, 10.59, 21.644], [3.861, 8.02, 18.083], [2.552, 8.187, 23.652], [4.306, 5.341, 21.645], [4.302, 4.084, 23.227], [2.557, 3.921, 19.626], [2.175, 6.665, 19.989], [2.495, 1.68, 16.716], [7.802, 7.864, 21.84], [7.459, 8.887, 17.641], [0.28, 7.441, 12.725], [7.8, 5.337, 21.646], [1.718, 7.829, 18.446], [7.796, 4.47, 16.353], [3.944, 10.302, 19.52], [4.304, 7.865, 21.838], [9.549, 1.498, 22.129], [9.679, 1.341, 19.905], [9.508, 6.355, 20.016], [4.422, 2.503, 16.362], [7.445, 6.161, 17.53], [7.8, 10.588, 21.647], [6.746, 0.242, 18.069], [6.05, 5.374, 23.604], [0.974, 9.712, 13.505], [4.65, 4.788, 18.006], [7.794, 3.61, 18.136], [0.8, 10.59, 21.642], [0.984, 5.061, 19.626], [9.554, 8.186, 23.653], [5.906, 7.625, 18.384], [4.305, 9.334, 23.227], [0.799, 2.613, 21.835], [0.826, 0.184, 19.54], [2.282, 3.81, 16.66], [5.324, 1.507, 19.179], [5.761, 9.416, 19.335], [6.052, 6.748, 22.13], [4.302, 2.615, 21.837], [9.55, 6.749, 22.128], [6.052, 10.624, 23.605], [2.552, 0.127, 23.595], [3.354, 10.553, 17.446], [2.549, 2.937, 23.65], [9.575, 8.662, 15.548], [4.534, 3.455, 19.7], [2.61, 1.294, 19.963], [9.552, 2.936, 23.654], [0.763, 1.635, 17.826], [5.755, 3.904, 13.771], [3.953, 4.736, 16.31], [6.971, 2.75, 15.647], [8.476, 5.774, 13.192], [8.389, 6.044, 15.029], [0.742, 4.811, 16.112], [1.781, 8.457, 16.279], [6.264, 3.993, 20.171], [5.69, 7.741, 16.23], [2.137, 1.122, 14.904], [7.51, 4.207, 13.352], [5.895, 0.342, 16.251], [0.616, 8.099, 14.84], [7.232, 8.689, 14.238], [6.355, 6.629, 19.963], [9.509, 2.487, 18.288], [3.428, 6.435, 15.826], [0.819, 6.071, 11.648], [7.791, 7.099, 12.215], [0.974, 5.949, 17.749], [2.34, 9.25, 19.849], [2.184, 3.097, 12.144], [-0.066, 9.141, 11.965], [3.462, 9.403, 14.333]]}, "run_times": ["melt and quench of 2 cells with the learned potential PET-MAD, 64 runs (168 atoms): 1,980 to 5,431 s each on 4 vCPUs (AMD EPYC, Intel Xeon).", "r²SCAN relaxation, 128 runs (168 atoms): 87 to 1,129 s each on 16 vCPUs (AMD EPYC, Intel Xeon).", "HSE06 single point, 4 runs (168 atoms): 411 to 964 s each on 16 vCPUs (AMD EPYC, Intel Xeon)."]}